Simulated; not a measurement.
{"property": "core-level binding energies and their shifts (XPS)", "surface": "Ge(100)-(2×1), with one OH and one H on each dimer, and every OH on the same side of the row", "species": "SiHCl3 (trichlorosilane), after a reaction on the surface. It is split into Cl3HOSi (with OH from the slab, with no bond to the surface) and H (bonded to the surface's Ge). Within the adsorbate 1 Si–H bond opened. Within the slab 1 Ge–O bond opened.", "structure_from": "r²SCAN+rVV10 in our DFT code relaxed it, after a search with a learned potential. That search was for the whole adsorbate and met this product on the way, so other products may lie lower, and the barrier to it wasn't calculated. In that functional it lies at -1.62 eV from the clean slab and the free adsorbate.", "series": ["Core levels of the products of the adsorption of the chlorosilanes on Ge(100)-(2×1), with one OH and one H on each dimer, and every OH on the same side of the row, changing the number of Cl", "Core levels of the products of the adsorption of SiHCl3 on the hydroxylated (100) faces of Si and Ge, changing the share of Ge", "Core levels of the products of the adsorption of SiHCl3 on Ge(100), changing how the surface is ended"], "slab": "The slab was cut from the bulk crystal, with 7 atomic layers and an H-capped back. The lowest 2 layers and their H are held. The best arrangements from annealing with the learned potential PET-MAD-S were at most 0.01 eV lower in DFT. Here its cell has 56 Ge, 25 H, 4 O, Si and 3 Cl in all, on 1.28 nm², which makes 0.78 of the added species per nm².", "definition": "A binding energy is the energy that takes one electron out of that atom's core shell, with the other electrons relaxed and the nuclei held, as in the main line of an X-ray photoelectron spectrum (XPS). It counts from the clean face's vacuum level, with the substrate's own lines held where they are on the clean face, as spectra are aligned in practice. A measured spectrum counts from the sample's Fermi level, and so lies several eV lower, so it's the distances between the lines here, the substrate's included, that compare with one. A shift is this line less the other, so that a positive one is a higher binding energy. Its initial-state part is the change in the depth of the shell's Kohn–Sham level without a hole, and its final-state part is the rest, which is negative where the hole is better screened. Satellites, multiplets and vibrations are left out.", "method": "Plane-wave PAW DFT in VASP 6.6.1, in r²SCAN, HSE06 and PBEsol, all on that one structure, with a cutoff of 450 eV, real-space projectors, Gaussian smearing of 0.05 eV, a shifted 2×2 mesh, and the Coulomb kernel cut off across the vacuum. The PAW files are Ge_d, H, O, Si_GW and Cl_GW. Each energy is the difference of two self-consistent total energies, with and without the hole (ΔSCF). The hole is spherical and has no spin, and the rest of the core is frozen. The runs have no spin. The electron leaves the slab. Our own classical correction turns the thin slab, with a hole in every cell, into a thick solid with one hole. It treats the hole as a charge in a layered dielectric (after Komsa and Pasquarello, Phys. Rev. Lett. 110, 095505, 2013), whose permittivity is the slab's own answer to a field in r²SCAN. With a hole the bands' fillings are held, with few or no empty bands, so VASP's warnings of too few bands and of their order are expected. The energy is minimised until a step gains under 3 meV, or for at most 16 steps (twice, if those still gain over 30), in PBEsol from the ground state's orbitals, and then in each other functional from the last one's. That aims at the state which grows out of the ground state, though where the hole pulls an empty level down, electrons can drift into it. Ge's 3d shell is in the valence, so a hole in its 3p shell stands in for one in 3d. HSE06 took one point of that mesh, plus r²SCAN's change from there to the whole mesh. Charges are Bader's, from critic2, and count the hole's own. They're only a rough guide to a shift, since a hole makes its atom's basin swell, and the border between two atoms of one element moves easily. So a species' gain of Bader electrons overstates what the hole draws from the slab, most of all where its atom is bonded to the surface. A bond here is a distance within about 0.4 Å of the sum of two covalent radii. For H that is 0.3 Å, so a line's fragment may be named without an H that bridges to the surface.", "scale": "The calculation gives only differences, so each functional is made to match one measured line of each element, which no shift depends on: Si 2p3/2 at 107.1 eV in SiH4 gas (our estimate from the 107.3 eV that Ozaki et al., 2016 give for Si 2p, which we take for the doublet's centre); Cl 2p3/2 at 207.39 eV in HCl gas (as given by Beach, 1985); O 1s at 539.9 eV in H2O gas (as given by Ozaki et al., 2016); Ge 3d5/2 at 36.85 eV in GeH4 gas (our estimate from the unresolved doublet's 36.9 eV in Perry and Jolly, 1973, on a later calibration).", "known_errors": "Our lab check was on bare and ended faces of Si, Ge, diamond and SiC, small organic molecules on Si and Ge, and bare III–V faces. r²SCAN missed 31 measured shifts between two lines of one element in one sample by 0.12 eV on average, or 25% of their mean size (HSE06 by 0.12 eV and PBEsol by 0.14 eV), and by 0.6 at most, and had the right sign in 24 of the 25 of 0.2 eV or more. It missed 6 distances between lines of unlike elements by 0.17 eV on average, or 0.06% (HSE06 by 0.16 eV and PBEsol by 0.24 eV), and by 0.3 at most. In a change of those from one species or surface to another it missed by 0.23 eV, or 25% of the changes' mean size. That met our own marks. It had no case like this one, with such a species on this sort of substrate, so these values' errors may be larger. On the molecules by which we chose the PAW files, r²SCAN's shifts differed on average from those of all-electron PySCF, whose whole core relaxes, by 0.18 eV for Si (7%; 6 molecules; 0.11 eV in the final-state part alone), 0.09 eV for Cl (3%; 7 molecules; 0.03 eV in the final-state part alone), 0.03 eV for O (2%; 8 molecules; 0.05 eV in the final-state part alone) and 0.04 eV for Ge (1%; 5 molecules; 0.10 eV in the final-state part alone). In tests on a few insulators and semiconductors, a line moved by 0.03 eV on average and 0.16 at most with the holes twice as far apart, at the same coverage (21 holes, in PBEsol); by 0.03 eV on average and 0.10 at most with a thicker slab (9 holes, in PBEsol); by 0.01 eV on average and 0.08 at most with a finer k-mesh (15 holes, in PBEsol); by 0.03 eV on average and 0.13 at most with a cutoff of 600 eV and exact projectors (9 holes, in r²SCAN). No shift of a surface species from a free molecule was checked against measurements, and such a one also has the error of the face's vacuum level. The lines are for this coverage, and include the field of the species in the other cells. In three PBEsol tests outside metals, a quarter of the coverage moved a line by 0.14 to 0.37 eV, or 14 to 27% of the species' change to the vacuum level. A line also depends on its structure: bonds 0.02 Å shorter moved one molecule's Hf 4f by 0.22 eV.", "substrate": {"about": "Its own lines are of a hole on one atom near the clean slab's middle, which is only 6 Å under its outermost atoms, moved by their initial-state shifts to the mean of that element's atoms there.", "binding_energy_eV": {"Ge 3d5/2": {"r²SCAN": 33.84, "HSE06": 33.95, "PBEsol": 33.87}}, "standard_deviation_of_those_atoms'_levels_in_r²SCAN_eV": {"Ge": 0.11}, "electronic_permittivity_in_the_slab's_middle_in_r²SCAN": 13.9, "change_of_the_vacuum_level_from_the_clean_face's_in_r²SCAN_eV": 0.19}, "lines": [{"line": "Si 2p3/2", "atom": "Si1", "which_is": "Si in Cl3Si, bonded to 3 Cl, and to O of the surface", "atoms_like_it_with_itself": 1, "bond_lengths_ang": {"Cl": [2.03, 2.04, 2.04], "surface O": [1.6]}, "height_over_the_clean_face's_outermost_heavy_atom_ang": 1.7, "binding_energy_eV": {"r²SCAN": 108.31, "HSE06": 108.41, "PBEsol": 108.05}, "shifts": [{"from": "free SiHCl3's Si bonded to H and 3 Cl", "eV": {"r²SCAN": -1.24, "HSE06": -1.2, "PBEsol": -1.33}, "initial-state_part_in_r²SCAN_eV": -0.06, "final-state_part_in_r²SCAN_eV": -1.18}], "in_r²SCAN": {"bader_charge_without_and_with_the_hole_e": [2.99, 2.66], "species'_gain_of_bader_electrons_with_the_hole": 0.24, "correction_for_the_hole's_images_already_included_eV": 3.08}}, {"line": "Cl 2p3/2", "atom": "Cl2", "which_is": "Cl in Cl3Si, bonded to Si", "atoms_like_it_with_itself": 3, "bond_lengths_ang": {"Si": [2.04]}, "height_over_the_clean_face's_outermost_heavy_atom_ang": 2.1, "binding_energy_eV": {"r²SCAN": 205.05, "HSE06": 205.08, "PBEsol": 204.99}, "shifts": [{"from": "free SiHCl3's Cl bonded to Si", "eV": {"r²SCAN": -1.55, "HSE06": -1.52, "PBEsol": -1.6}, "initial-state_part_in_r²SCAN_eV": -0.29, "final-state_part_in_r²SCAN_eV": -1.26}], "in_r²SCAN": {"bader_charge_without_and_with_the_hole_e": [-0.75, 0.03], "species'_gain_of_bader_electrons_with_the_hole": 0.1, "correction_for_the_hole's_images_already_included_eV": 3.1}}, {"line": "O 1s", "atom": "O3", "which_is": "surface O bonded to H, and to Si of the species", "atoms_like_it_with_itself": 1, "bond_lengths_ang": {"H": [1.0], "species Si": [1.6]}, "hydrogen_bonds": ["donated to O, 1.62 Å from the H"], "height_over_the_clean_face's_outermost_heavy_atom_ang": 0.2, "binding_energy_eV": {"r²SCAN": 536.94, "HSE06": 536.93, "PBEsol": 536.87}, "in_r²SCAN": {"bader_charge_without_and_with_the_hole_e": [-1.53, -0.91], "correction_for_the_hole's_images_already_included_eV": 2.85}}, {"line": "Ge 3d5/2", "atom": "Ge4", "which_is": "surface Ge bonded to H and 3 Ge", "atoms_like_it_with_itself": 1, "bond_lengths_ang": {"H": [1.53], "Ge": [2.44, 2.45, 2.49]}, "height_over_the_clean_face's_outermost_heavy_atom_ang": -1.6, "binding_energy_eV": {"r²SCAN": 33.98, "HSE06": 34.07, "PBEsol": 33.97}, "shifts": [{"from": "the substrate's own line", "eV": {"r²SCAN": 0.13, "HSE06": 0.12, "PBEsol": 0.1}, "initial-state_part_in_r²SCAN_eV": -0.05, "final-state_part_in_r²SCAN_eV": 0.18}], "in_r²SCAN": {"bader_charge_without_and_with_the_hole_e": [0.31, 0.01], "correction_for_the_hole's_images_already_included_eV": 2.31}}], "agreement_of_the_functionals": {"shifts_whose_sign_they_agree_on": 2, "shifts_whose_sign_they_disagree_on": 0, "other_shifts_within_0.1_eV_of_zero_in_one_or_more": 1, "their_mean_span": "0.08 eV, or 8% of the shifts' mean size"}, "clean_face's_top_atoms'_binding_energies_in_r²SCAN_eV": ["O bonded to H and Ge, 0.0 Å deep: 536.06", "Ge bonded to O and 3 Ge, 1.7 Å deep: 34.35", "Ge bonded to H and 3 Ge, 1.6 Å deep: 33.93", "Ge bonded to 4 Ge, 2.9 Å deep: 33.77"], "structure": {"about": "In Å, with z along the outward normal. The atoms with lines are numbered, and the rest of the species and the slab's nearest atoms follow.", "cell_ang": [[11.313, 0.0, 0.0], [0.0, 11.313, 0.0], [0.0, 0.0, 25.0]], "atoms": ["Si1 0.00 0.00 0.00", "Cl2 -1.64 1.13 0.42", "O3 -0.13 -0.68 -1.44", "Ge4 3.31 -0.96 -3.29", "Cl 1.61 1.25 0.05", "Cl 0.21 -1.40 1.46", "H -0.17 -1.67 -1.50", "H 2.95 -0.59 -1.85", "Ge 1.44 -1.88 -4.56", "Ge 4.25 0.92 -4.56", "Ge 5.08 -2.72 -3.32", "O -0.08 -3.28 -1.72", "H -0.20 2.64 -1.85", "H -3.08 -0.30 -1.85", "H -0.79 -3.85 -1.39", "H 5.46 -3.09 -1.88"]}, "run_times": ["the ground state of a slab in VASP, in PBEsol and then r²SCAN, with its answer to a field (89 atoms): 1,377 s on 16 vCPUs (Intel Xeon).", "the ground state of a slab in VASP, in PBEsol and then r²SCAN and then HSE06 (89 atoms): 2,203 s on 16 vCPUs (AMD EPYC).", "a core hole of a slab in VASP, in PBEsol and then r²SCAN, 4 runs (89 atoms): 514 to 705 s each on 16 vCPUs (AMD EPYC, Intel Xeon).", "a core hole of a slab in VASP, in PBEsol and then r²SCAN and then HSE06, 4 runs (89 atoms): 1,244 to 1,966 s each on 16 vCPUs (AMD EPYC, Intel Xeon)."]}